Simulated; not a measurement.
{"formula": "LiSr2ScB4O10", "space_group": "P2_1/c", "property": "orbital make-up of the electronic states", "method": {"name": "r²SCAN, with Löwdin's projections of the states", "program": "our DFT code", "known_error": "In our tests on 61 crystals, our DFT code and VASP agreed within 0.05 eV on a centre and 1 point on a share nine times in ten, but another choice of orbitals often changes a share by 10 to 60% of itself, and typically moves a centre by 0.1 eV, or by 0.3 for an early metal's d and 0.7 for a metal's p."}, "notes": ["Our DFT code projects the states on free atoms' orbitals, made orthogonal by Löwdin's method, and our own script averages over energy, so counts and shares are approximate.", "A shell's centre is the mean energy of the middle 80% of its filled states, over all its element's atoms, and its marks are the means around their 10% and 90% points. Its count includes its share of the bonds, so a formally empty shell has one too.", "What a shell has below the lowest energy that is counted, as in the 2s bands of N, O and F, is left out, so its count can be short.", "Energies are from the valence-band top, and states are counted down to −12 eV. A shell may have gaps between its marks, so its centre is a mean and needn't be a level. Weight in a distant band can pull a mark far out, and the centre too.", "The shares of the highest filled and the lowest empty state are means over any states that are degenerate with them. Those within 0.3 eV can differ, since a flatter band nearby can outweigh that state.", "The rest of the states lies in shells that aren't named, such as most elements' outer s, or in no orbital, as between the atoms. Most metals' empty p shells aren't projected on, so their neighbours' counts and shares take in part of that weight.", "The empty d shell of Sr is projected on for the shares, and not for the counts.", "The d shells of Sr and Sc are wide enough to take in part of the neighbours' states, so their weight in the filled states can be too high.", "The remaining notes are on the crystal's structure and ground state.", "The gap in r²SCAN is typically 20 to 30% too narrow, by our tests."], "values": {"filled_shells": {"Sc 3d": {"electrons_per_atom": 1.2, "centre_eV": -3.11, "lower_mark_eV": -5.4, "upper_mark_eV": -1.0}, "B 2p": {"electrons_per_atom": 1.1, "centre_eV": -4.41, "lower_mark_eV": -7.0, "upper_mark_eV": -2.6}, "O 2p": {"electrons_per_atom": 5.0, "centre_eV": -2.61, "lower_mark_eV": -5.8, "upper_mark_eV": -0.6}}, "shares_within_0.3_eV_of_the_valence_band_top_percent": {"O 2p": 95, "Sr 4d": 2, "Sc 3d": 1, "the rest": 2}, "shares_within_0.3_eV_of_the_conduction_band_bottom_percent": {"Sc 3d": 83, "O 2p": 7, "B 2p": 5, "Sr 4d": 3, "the rest": 3}, "shares_of_the_highest_filled_state_percent": {"O 2p": 95, "B 2p": 1, "Sr 4d": 1, "Sc 3d": 1, "the rest": 2}, "shares_of_the_lowest_empty_state_percent": {"Sc 3d": 77, "B 2p": 9, "Sr 4d": 5, "O 2p": 5, "the rest": 4}}, "structure": {"cell": {"a": 12.531, "b": 5.229, "c": 13.812, "beta": 117.76}, "sites": [["Li", "4e", 0.0219, 0.1014, 0.401], ["Sr", "4e", 0.1679, 0.6176, 0.3502], ["Sr", "4e", 0.4702, 0.5619, 0.6229], ["Sc", "4e", 0.2526, 0.0692, 0.618], ["B", "4e", 0.1048, 0.1396, 0.2069], ["B", "4e", 0.128, 0.5812, 0.5515], ["B", "4e", 0.3572, 0.5589, 0.7731], ["B", "4e", 0.3579, 0.1107, 0.45], ["O", "4e", 0.0747, 0.0936, 0.2867], ["O", "4e", 0.1023, 0.5743, 0.6409], ["O", "4e", 0.1219, 0.6842, 0.0059], ["O", "4e", 0.1354, 0.1259, 0.6846], ["O", "4e", 0.1597, 0.1295, 0.0132], ["O", "4e", 0.3444, 0.5725, 0.8684], ["O", "4e", 0.3608, 0.0037, 0.5413], ["O", "4e", 0.3595, 0.7135, 0.2264], ["O", "4e", 0.3699, 0.1381, 0.9369], ["O", "4e", 0.3736, 0.1634, 0.2309]], "relaxed_in": "r²SCAN", "starting_structure": "a measured one from the Crystallography Open Database"}, "ground_state": {"method": "r²SCAN", "program": "our DFT code", "energy_above_hull_meV_per_atom": 0, "magnetic_order": "none"}, "run_times": {"this_property": ["Our DFT code, r²SCAN single point with density of states, 2 runs (72 atoms, 45 k-points, 275-point k-mesh for the density of states): 4.0 to 4.2 min each on 16 vCPUs (AMD EPYC).", "Of these, the runs added for the analysis of the shells (methods run: r²SCAN) used 67 vCPU-minutes.", "Of these, the runs added for the analysis of the band edges (methods run: r²SCAN) used 64 vCPU-minutes.", "A calculation may also rest on runs that weren't added for it."]}}